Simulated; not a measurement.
{"property": "capture of carriers at a defect's level", "host": "α-Al₂O₃", "formula": "Al2O3", "space_group": "R-3c", "defect": "Hf on a site of Al next to Hf on a site of Al", "symbol": "Hf_Al–Hf_Al", "level": "(+2/+1)", "series": ["Capture at the levels of Hf_Al–Hf_Al in α-Al₂O₃", "Capture at the (+2/+1) level of Hf_Al in α-Al₂O₃, alone and with a neighbouring defect"], "method": "Every value is calculated by DFT, and not measured, in our plane-wave PAW DFT code. Each is under its method's name: the screened hybrid HSE06; DD-r²SCAN, which is r²SCAN with a share of 1/ε∞ = 0.322 of unscreened exact exchange; the middle-range hybrid HISS; or plain r²SCAN, whose gap is too narrow. The cell has 190 sites, on r²SCAN's lattice, with one mean-value k-point and smooth cutoffs centred on 510 eV (HSE06 and HISS) and 540 eV (DD-r²SCAN and r²SCAN). Each charge's start came from a search of many sites, shapes and spins in r²SCAN and HSE06, on an earlier build. HSE06 relaxed those starts. To find two states that a downhill path joins, one charge's structure is then given the other charge and relaxed. Each method relaxed both states at those spins, and followed each along the line through the minima, with closed shells kept unpolarised. Lower electronic states were searched for at both minima's structures, and not at the other points. The points take a looser SCF tolerance than the default, which moved a test's energy by under 0.2 meV. Where the carrier leaves its orbital on the defect, the difference of the two curves is extended as a straight line. Levels have Kumagai and Oba's correction (Phys. Rev. B 89, 195205), and count from that method's own band edges. The ions beyond the cell are added, as a second vibration that a point charge displaces, to the relaxation energies, Huang–Rhys factors, light, barriers and cross-sections. Cross-sections follow Alkauskas, Yan and Van de Walle (Phys. Rev. B 90, 075202), on each method's anharmonic curves. All take HSE06's electron–phonon coupling with the bands within 26 meV of the edge, uncorrected for the cell's charge, and a point charge's Sommerfeld factor at HSE06's harmonic mean mass. That analysis is by our own code. There is no spin–orbit coupling, dispersion term, vibrational entropy or narrowing of the gap by vibrations.", "lab_check": {"result": "This kind missed most of the marks that were set before it was compared with measurements. Only its levels passed. The figures are HSE06's, mostly for Si, Ge and GaN, and no gate oxide or silicon nitride was checked.", "levels": "Passed in HSE06 and DD-r²SCAN, and missed in the other two. 55 of 57 were found, and missed by 0.13 eV on average (10% of the gap), and by up to 0.67. DD-r²SCAN's missed by 0.13, HISS's by 0.18 and r²SCAN's by 0.28. Differences within a host missed by 0.14 eV, which is 90% of their mean size, though those over 0.2 eV had the right sign in 93% of pairs. The only three in oxides (Ga₂O₃ and ZnO) were all about 0.4 eV too shallow (34 to 71% of their depth). HSE06's gaps of GaN and AlN are 8% too narrow, and the other hybrids' 5 to 16% too wide. Oxides' gaps may be further off.", "relaxation_energies": "Missed. 20 were too large by 0.17 eV on average (53% of the measured mean), as an offset and not a factor, and the other hybrids' were larger still. In GaN about 0.07 eV of that comes from how the measured ones are defined. Changes within a host were good to 28%, and those over 0.1 eV had the right sign in 96% of pairs. Ten phonon energies were 37% too low, largely as they leave out the ions beyond the cell.", "light": "Missed. All 16 energies were too low, by 0.45 eV on average (17%; DD-r²SCAN's missed by 12% and HISS's by 11%) and by up to 1.3 in ZnO, though changes over 0.2 eV within a host all had the right sign. Ten widths in GaN were within 11% on average, but their order was unreliable.", "cross_sections": "Missed badly. 30 of 44 got a value. The 16 that release under three times their relaxation energy were off by a median factor of 10, and by up to 10⁵. The other 14 were off by a median factor of about 6,000, and by up to 10¹⁰ or more, nearly all too low, as were all 7 at attractive centres.", "barriers": "Missed. The cross-sections' own had a value for only 11, which missed by 0.02 eV on average, or as much as their size. Of the 16 classical barriers on the curves, 8 were under 0.1 eV, and the rest were 0.12 to 2.3 eV. So a high barrier or a small cross-section here doesn't show that the real capture is slow."}, "known_error": "A random sample, of 69 levels of 25 defects, was repeated in HSE06 in a cell about twice as large, at one k-point. In gaps over 2 eV the levels moved by 0.3% of the gap on average, the relaxation energies by 1.5% of their mean and the barriers by 5% of theirs. In narrower gaps those were 1.3%, 7% and 27%, the last mostly in a few cases. Cross-sections typically moved under twofold, but at worst by over 10⁵ (in Ge). By the later, fuller set of those repeats, about one in nine distances between the minima, and one in seven Huang–Rhys factors, moved by 10% or more. Searching 26 crossings in all coordinates changed their barriers by about 20% of their mean, and lowered 5 by over 0.1 eV. In a small cell, VASP's HSE06 repeated 172 sums of the two relaxation energies to 0.3% of their mean in the wider gaps, and to 0.5% in the narrower. In one more it ended in another electronic state, and was 55% higher. A barrier that rests on an extended curve is rough. Searching 61 defects again, with three times the random moves, found a lower state at 7 of their 183 stable charges (4%).", "definitions": "Q is the mass-weighted distance along the straight line from the higher charge's minimum (x = 0) to the lower's (x = 1). A charge's relaxation energy is its energy at the other's structure above its own minimum. Its phonon energy is from the cell's curvature along Q about that minimum, and its Huang–Rhys factor counts the phonons in its relaxation. A barrier on the curves is the least classical energy at which the two states meet, with the carrier at its band's edge. Tunnelling or a crossing off the line can make a real activation energy far lower, and a repulsive centre's field adds to it. Marcus's is (released − λ)²/4λ, for the mean relaxation energy λ, where the two are within twofold. A capture is inverted if it releases more than the final charge's relaxation energy. Light's energies are vertical ones, between the level and that band's edge. They're given where they lie in the gap and both charges keep the carrier on the defect, and don't show that it glows. A width is at half height, for a Gaussian. It takes one vibration along the line for all those in the cell, and so is narrower than they would give wherever soft and stiff ones both take part. A cross-section is for direct capture by many phonons alone, into one final structure, and is the coefficient over √(3kT/m), with the density-of-states mass. It leaves out capture through excited or hydrogen-like states, other vibrations, Auger capture and light, so a real one can be far larger. The carrier is taken to be in its band, though many oxides trap holes by themselves. A host's atom between the sites, with an empty site beside it, has sometimes just swung aside by about 1 Å, with its bonds whole. A small v is a vacancy.", "notes_with_values_in_HSE06_unless_they_name_another_method": ["Some of these results are doubtful; see the notes after them."], "band_gap_eV": {"HSE06": 8.11, "DD-r²SCAN": 10.15, "HISS": 9.45, "r²SCAN": 7.15}, "level_above_valence_band_eV": {"HSE06": 5.38, "DD-r²SCAN": 6.43, "HISS": 6.07, "r²SCAN": 4.51}, "distance_between_the_minima_u½Å": {"HSE06": 2.79, "DD-r²SCAN": 2.86, "HISS": 2.82, "r²SCAN": 2.81}, "longest_move_of_an_atom_Å": {"HSE06": 0.14, "DD-r²SCAN": 0.14, "HISS": 0.14, "r²SCAN": 0.14}, "part_of_each_relaxation_energy_from_ions_beyond_the_cell_eV": 0.39, "states": [{"charge": 2, "net_spin_μB": 0, "structure_in_HSE06": "One Hf lies on a 6-fold site of Al, with 6 O at 1.96 to 2.15 Å. One Hf lies on a 6-fold site of Al, with 6 O at 1.96 to 2.15 Å. Those two atoms are 3.01 Å apart.", "relaxation_energy_eV": {"HSE06": 1.5, "DD-r²SCAN": 1.62, "HISS": 1.59, "r²SCAN": 1.47}, "phonon_energy_meV": {"HSE06": 34, "DD-r²SCAN": 35, "HISS": 35, "r²SCAN": 33}, "Huang_Rhys_factor": {"HSE06": 36.0, "DD-r²SCAN": 39.0, "HISS": 38.0, "r²SCAN": 36.0}}, {"charge": 1, "net_spin_μB": 1, "structure_in_HSE06": "One Hf lies on a 6-fold site of Al, with 6 O at 2.01 to 2.16 Å. One Hf lies on a 6-fold site of Al, with 6 O at 2.01 to 2.16 Å. Those two atoms are 2.74 Å apart.", "relaxation_energy_eV": {"HSE06": 1.4, "DD-r²SCAN": 1.53, "HISS": 1.5, "r²SCAN": 1.37}, "phonon_energy_meV": {"HSE06": 36, "DD-r²SCAN": 37, "HISS": 37, "r²SCAN": 35}, "Huang_Rhys_factor": {"HSE06": 32.0, "DD-r²SCAN": 34.0, "HISS": 34.0, "r²SCAN": 32.0}}], "electron_capture": {"reaction": "Hf_Al–Hf_Al(+2) + e⁻ → Hf_Al–Hf_Al(+1)", "centre": "attractive", "energy_released_eV": {"HSE06": 2.73, "DD-r²SCAN": 3.72, "HISS": 3.37, "r²SCAN": 2.64}, "barrier_rests_on_an_extended_curve_in": "HSE06, DD-r²SCAN, HISS and r²SCAN", "Marcus's_barrier_eV": {"HSE06": 0.28, "DD-r²SCAN": 0.73, "HISS": 0.54, "r²SCAN": 0.26}, "emitted_light_eV": {"HSE06": 1.33, "DD-r²SCAN": 2.19, "HISS": 1.88, "r²SCAN": 1.27}, "its_width_at_0_K_eV": {"HSE06": 0.62, "DD-r²SCAN": 0.64, "HISS": 0.64, "r²SCAN": 0.61}, "absorbed_light_that_frees_the_carrier_eV": {"HSE06": 4.23, "DD-r²SCAN": 5.34, "HISS": 4.97, "r²SCAN": 4.11}, "doubts_on_the_cross_section": "An attractive centre often captures much faster through its hydrogen-like states.", "direct_multiphonon_cross_section_at_300_K_cm²": {"HSE06": 2.6e-16, "DD-r²SCAN": 9.9e-21, "HISS": 6.3e-19, "r²SCAN": 4.1e-16}, "its_range_among_the_hybrids_in_decades": 4.4, "in_HSE06": {"coupling_eV_per_u½Å": 0.057, "coupling_taken_at": "Hf_Al–Hf_Al(+1)", "Sommerfeld_factor_at_300_K": 20.0, "coefficient_at_300_K_cm³_per_s": 4.8e-09, "cross_section_cm²": {"150 K": 2e-16, "450 K": 4.9e-16}, "its_activation_energy_near_300_K_eV": 0.03}}, "hole_capture": {"reaction": "Hf_Al–Hf_Al(+1) + h⁺ → Hf_Al–Hf_Al(+2)", "centre": "repulsive", "energy_released_eV": {"HSE06": 5.38, "DD-r²SCAN": 6.43, "HISS": 6.07, "r²SCAN": 4.51}, "barrier_on_the_curves_eV": {"HSE06": "over 2.5", "DD-r²SCAN": "over 2.5", "HISS": "over 2.5"}, "Marcus's_barrier_eV": {"HSE06": "over 2.5", "DD-r²SCAN": "over 2.5", "HISS": "over 2.5", "r²SCAN": 1.68}, "emitted_light_eV": {"HSE06": 3.89, "DD-r²SCAN": 4.81, "HISS": 4.48, "r²SCAN": 3.04}, "its_width_at_0_K_eV": {"HSE06": 0.67, "DD-r²SCAN": 0.69, "HISS": 0.69, "r²SCAN": 0.66}, "absorbed_light_that_frees_the_carrier_eV": {"HSE06": 6.79, "DD-r²SCAN": 7.96, "HISS": 7.57, "r²SCAN": 5.88}, "doubts_on_the_cross_section": "In HSE06 the capture releases over three times its relaxation energy, where one vibration gives far too little, and other routes usually take over. The coupling along the line is very weak, as it is where symmetry forbids it, so other vibrations, or a band just past the edge, may carry the capture.", "direct_multiphonon_cross_section_at_300_K_cm²": {"HSE06": "under 1e-24", "DD-r²SCAN": "under 1e-24", "HISS": "under 1e-24", "r²SCAN": "under 1e-24"}, "in_HSE06": {"coupling_eV_per_u½Å": 0.0001, "coupling_taken_at": "Hf_Al–Hf_Al(+2)", "Sommerfeld_factor_at_300_K": 0.0013}}, "agreement_between_methods": {"the_level_lies": {"in the gap's upper half": "HSE06, DD-r²SCAN, HISS and r²SCAN"}, "the_lower_barrier_on_the_curves_is": {"the electron's": "HSE06, DD-r²SCAN, HISS and r²SCAN"}, "the_electron's_capture_is": {"inverted": "HSE06, DD-r²SCAN, HISS and r²SCAN"}, "the_hole's_capture_is": {"inverted": "HSE06, DD-r²SCAN, HISS and r²SCAN"}, "range_of_λ_among_the_hybrids_as_percent_of_its_mean": 8}, "atoms_in_HSE06": {"orbital_that_takes_the_carrier": "By Löwdin's projections at x = 0.5 and one k-point, which can make like atoms differ, it has 38% on Hf2 (mostly d) and 38% on Hf1 (mostly d), and 1% on the half of the atoms that is furthest from the defect.", "bonds_and_near_distances_that_change_most_Å_from_+2_to_+1": ["Hf1–Hf2 3.01 → 2.74", "O3–Hf2 1.959 → 2.009", "O4–Hf2 1.959 → 2.009", "O5–Hf2 1.959 → 2.009", "O1–Hf1 1.959 → 2.008", "O2–Hf1 1.959 → 2.008", "O6–Hf1 1.959 → 2.008"], "columns": "atom | place at x = 0, in Å from the defect's middle | move to x = 1, in Å | moments at x = 0 and 1, in μB | Bader charges likewise", "nearest_atoms": ["Hf1 | 0.00 0.00 1.51 | 0.00 0.00 -0.14 | 0.00 0.35 | 2.73 2.46", "Hf2 | 0.00 0.00 -1.51 | 0.00 0.00 0.14 | 0.00 0.35 | 2.73 2.46", "O1 | 1.83 -0.10 2.20 | 0.00 -0.02 0.00 | 0.00 0.01 | -1.59 -1.62", "O2 | -0.83 1.63 2.20 | 0.02 0.01 0.00 | 0.00 0.01 | -1.59 -1.62", "O3 | -1.00 1.53 -2.20 | -0.01 -0.01 0.00 | 0.00 0.01 | -1.59 -1.62", "O4 | -0.83 -1.63 -2.20 | 0.02 -0.01 0.00 | 0.00 0.01 | -1.59 -1.62", "O5 | 1.83 0.10 -2.20 | 0.00 0.02 0.00 | 0.00 0.01 | -1.59 -1.62", "O6 | -1.00 -1.53 2.20 | -0.01 0.01 0.00 | 0.00 0.01 | -1.59 -1.62", "O7 | 0.77 1.33 0.00 | 0.06 0.11 0.00 | 0.00 0.04 | -1.56 -1.59", "O8 | 0.77 -1.33 0.00 | 0.06 -0.11 0.00 | 0.00 0.04 | -1.56 -1.59", "O9 | -1.54 0.00 0.00 | -0.12 0.00 0.00 | 0.00 0.04 | -1.56 -1.59"]}, "curves_in_HSE06": {"columns": "x | Q in u½Å | the cell's energy in eV above its own minimum, of Hf_Al–Hf_Al(+2) | of Hf_Al–Hf_Al(+1). Brackets mark a point that the curve leaves out, as one charge's electrons are changing their state there or before it, and a dash one that wasn't obtained.", "points": ["-1.61 | -4.49 | 2.600 | –", "-1.17 | -3.28 | 1.397 | (3.722)", "-0.76 | -2.12 | 0.595 | (2.703)", "-0.36 | -1.01 | 0.136 | 1.751", "0.00 | 0.00 | 0.000 | 1.007", "0.25 | 0.70 | 0.067 | 0.590", "0.50 | 1.40 | 0.270 | 0.273", "0.75 | 2.10 | 0.614 | 0.071", "1.00 | 2.79 | 1.104 | 0.000", "1.35 | 3.78 | 2.055 | 0.156", "1.69 | 4.72 | 3.238 | 0.617", "2.02 | 5.65 | 4.694 | 1.416", "2.36 | 6.59 | 6.467 | 2.616"]}, "host_crystal": {"primitive_cell_Å": ["-4.7596 0.0000 0.0000", "2.3798 -4.1219 0.0000", "-2.3798 1.3740 4.3321"], "supercell_matrix": [[-2, -3, -1], [0, 2, -1], [3, 0, -1]], "nearest_image_Å": 12.7, "means_over_directions_in_r²SCAN": {"optical_permittivity": 3.1, "static_permittivity": 10.1, "mean_longitudinal_optical_phonon_meV": 108}, "masses_of_one_band_and_valley_in_HSE06": {"electron": {"density_of_states": 0.38, "harmonic_mean": 0.38}, "hole": {"density_of_states": 2.1, "harmonic_mean": 0.9}}}, "notes_on_the_results": {"notes_with_values_in_HSE06_unless_they_name_another_method": ["In the search for starts this pair at +2 lay above its separated parts at every Fermi level, so there it isn't bound, and would last only while they can't move."]}, "run_times": ["HSE06 relaxation and search for lower electronic states in our DFT code, 3 runs (190 atoms): 22 to 30 s each on one H100.", "HSE06 in our DFT code: both charges' relaxations, the points of both curves, and the searches for lower electronic states (190 atoms): 199 s on one H100.", "HSE06 relaxation of the perfect supercell, and band edges in the primitive cell, in our DFT code (190 atoms): 22 s on one H200.", "HSE06 electron–phonon couplings with the band edges in our DFT code (190 atoms): 110 s on one H100.", "DD-r²SCAN in our DFT code: both charges' relaxations, the points of both curves, and the searches for lower electronic states (190 atoms): 201 s on one H100.", "DD-r²SCAN relaxation of the perfect supercell, and band edges in the primitive cell, in our DFT code (190 atoms): 14 s on one H200.", "HISS in our DFT code: both charges' relaxations, the points of both curves, and the searches for lower electronic states (190 atoms): 424 s on one H100.", "HISS relaxation of the perfect supercell, and band edges in the primitive cell, in our DFT code (190 atoms): 28 s on one H200.", "r²SCAN in our DFT code: both charges' relaxations, the points of both curves, and the searches for lower electronic states (190 atoms): 583 s on 32 vCPUs (Intel Xeon 6975P-C).", "r²SCAN relaxation of the perfect supercell, and band edges in the primitive cell, in our DFT code (190 atoms): 12 s on 32 vCPUs (AMD EPYC)."]}